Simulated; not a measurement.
{"capacitor": "A film of tetragonal (P4mm) BaTiO₃ (001), 9 cation planes thick, ending in TiO₂, at the polar bulk's lattice, between SrO-ended SrRuO₃(001) electrodes", "model": "It's a periodic stack at 0 K, which starts as one domain with abrupt, coherent interfaces, though the search may move their outermost anions. One slab of the electrode joins the film's top to the next image's bottom, which shorts the capacitor. The cell's area is 15.7 Å², each plane has 1 of the film's cations, and the electrodes are strained onto it. All but three planes at each face of the film move sideways as one, so in its middle the octahedra can't tilt, nor the film polarise in its plane. Each electrode is centred on the fourfold axis of a simple perovskite's cell, and the stack is held to whatever symmetry it has.", "method": "Plane-wave PAW DFT in VASP 6.6.1 at 520 eV, with 6 irreducible k-points, Gaussian smearing of 0.15 eV and no spin. For each face the learned potential PET-MAD proposed structures, from the registries that keep a simple perovskite's fourfold axis, at one orientation of the electrode. The whole stack's atoms and its third cell vector were then relaxed in r²SCAN+rVV10, with PET-MAD proposing the steps. Every other method is a single point on that structure. A barrier is the distance from the Fermi level to the film's band edge, extrapolated to its outermost cations along the straight line of the electrostatic potential at its middle's atoms, whose slope is the field. In a polar (001) fluorite that line is fitted with a tail from each face, which falls to 31% a plane, so its field is the one that the middle would have without the faces' distortions. r²SCAN+rVV10's edges are those of a crystal that repeats the film's middle, on a Γ-centred mesh and without spin–orbit coupling. Each other method's edges are those, moved by its difference from r²SCAN+rVV10 in the bulk. r²SCAN+rVV10, PBEsol, LDA and RPBE, whose gaps are too small, are each self-consistent in the whole stack, as is TASK, whose gap is wider. The values with HSE06's edges keep r²SCAN+rVV10's potential and Fermi level in the stack. The polarisation is the Berry phase of the crystal that repeats the middle, and the displacement field adds the electrons' response to the film's field, by PBEsol's optical permittivity. A layer's offset is null where it lacks a fifth or more of the bulk's anions. A contact is a pair within 1.2 times the sum of its covalent radii, and isn't a bond where anions lie between two metals.", "known_errors": "These ideal interfaces miss our marks against measured ones, which are rough, oxidised and full of defects. Our 52 barriers with HSE06's edges are a mean of 0.6 eV (28%) off, counting three that we couldn't calculate as wholly wrong, and their changes between electrodes 0.47 eV (94%), with 71% of signs right. In GaN the Fermi level always came out too near the valence band, by up to 1.2 eV. In our own tests, HSE06 in the whole stack differed from its edges alone by a mean of 0.15 eV, and by up to 0.7 (25%). An electrode twice as thick moved two stacks' barriers by up to 0.07 eV (3%), and Quantum ESPRESSO matched VASP's PBEsol barriers to a mean of 0.01 eV (under 1%). The barriers' changes on switching also miss our mark. Eight are a mean of 0.7 eV (130%) from measured ones, which is worse than guessing no change. SrRuO₃'s screening length on BaTiO₃ is 2.1 and 3.4 times two measured ones. An electrode twice as thick moved two stacks' changes by 0.05 eV (14 and 10%). Faces of nearly the same energy can have very different barriers, and the search can miss a lower one. Between HfO₂, Hf₀.₅Zr₀.₅O₂ and ZrO₂ on one electrode, beyond the usual shift between those films, 30% of the barriers differed by over 0.25 eV (14% of their mean), and the worst by 2.5 eV, which can reverse the change on switching. So such a difference may come from the face that was found, and not from the film or electrode.", "numerical_checks": "The relaxation took 8 DFT points, and left a largest force of 0.016 eV/Å. A single point with spin ended with moments of up to 1.43 µB, on Ru, and an energy 0.972 eV a cell lower. A finer k-mesh moves PBEsol's barriers by up to 0.022 eV (1.2% of its gap), and the voltage across the film from -0.073 to -0.075 V (by 2%). Spin moves r²SCAN+rVV10's barriers by up to 0.080 eV (3.6% of its gap), and the voltage across the film from -0.081 to -0.081 V (by 0%).", "doubts": ["Some of these results are doubtful; see the notes after them."], "the_film's_bulk": {"lattice": "stress-free", "atoms_in_its_cell": 5, "that_cell's_r²SCAN+rVV10_edges_A": [3.965, 3.965, 4.061], "angles_deg": [90.0, 90.0, 90.0], "gaps_eV": {"r²SCAN+rVV10": 2.23, "PBEsol": 1.83, "LDA": 1.78, "RPBE": 1.91, "TASK": 2.62, "HSE06": 3.33}, "the_polar_phase's_r²SCAN+rVV10_polarisation_across_the_film_uC_per_cm2": 34.4, "its_PBEsol_optical_permittivity": 5.65}, "the_electrodes": {"crystal": "cubic perovskite SrRuO₃", "face": "SrO-ended SrRuO₃(001)", "r²SCAN+rVV10_bulk_a_b_c_A": [3.919, 3.919, 3.919], "principal_strains_to_fit_the_film_percent": [1.2, 1.2], "atomic_planes": 7, "atoms_in_its_first_plane": {"Sr": 1, "O": 1}}, "polarised_upwards": {"outcome": "Its middle lost most of its polarisation across the film.", "between_the_outermost_cation_planes_A": 15.99, "barriers_at_the_bottom_and_top_eV": {"HSE06's edges on r²SCAN+rVV10's line-up": {"for_electrons": [1.17, 1.08], "for_holes": [2.12, 2.2]}, "r²SCAN+rVV10": {"for_electrons": [0.77, 0.69], "for_holes": [1.4, 1.48]}, "PBEsol": {"for_electrons": [0.54, 0.46], "for_holes": [1.23, 1.31]}, "LDA": {"for_electrons": [0.5, 0.42], "for_holes": [1.23, 1.3]}, "RPBE": {"for_electrons": [0.59, 0.52], "for_holes": [1.26, 1.34]}, "TASK": {"for_electrons": [0.95, 0.86], "for_holes": [1.62, 1.71]}, "PBEsol_on_a_finer_k-mesh": {"for_electrons": [0.56, 0.48], "for_holes": [1.21, 1.29]}, "r²SCAN+rVV10_with_spin": {"for_electrons": [0.69, 0.61], "for_holes": [1.48, 1.56]}}, "upward_field_in_the_film_MV_per_cm": {"r²SCAN+rVV10": -0.5, "PBEsol": -0.5, "LDA": -0.5, "RPBE": -0.5, "TASK": -0.6}, "r²SCAN+rVV10_in_the_middle": {"upward_polarisation_of_its_structure_at_no_field_uC_per_cm2": 2.4, "upward_displacement_field_uC_per_cm2": 2.1, "strain_across_the_film_percent": -1.5}, "r²SCAN+rVV10_cation_planes_from_the_bottom": {"height_A": [0.0, 2.0, 4.0, 5.99, 7.99, 9.99, 11.99, 13.98, 15.99], "cations'_offset_above_their_layer's_anions_A": [0.03, 0.0, 0.01, 0.01, 0.01, 0.01, 0.01, 0.01, -0.02], "that_offset_in_the_bulk_A": [0.14, 0.13, 0.14, 0.13, 0.14, 0.13, 0.14, 0.13, 0.14], "states_at_the_Fermi_level_per_eV_and_cation": [0.052, 0.0014, 0.0032, 4.1e-05, 0.0008, 3.9e-05, 0.0035, 0.0014, 0.054], "cations'_mean_Bader_charge_e": [2.3, 1.56, 2.31, 1.56, 2.31, 1.56, 2.31, 1.56, 2.3]}, "r²SCAN+rVV10_interfaces": {"bottom": {"outermost_cations_to_the_electrode's_first_plane_A": 1.91, "that_plane's_buckling_A": 0.0, "outermost_non-metals'_heights_beyond_those_cations_A": {"O": [0.03, 0.03]}, "contacts_from_the_film_to_the_electrode": [{"pair": "Ti–O", "per_nm2": 6.4, "shortest_and_mean_A": [1.91, 1.91]}, {"pair": "O–Sr", "per_nm2": 25.4, "shortest_and_mean_A": [2.73, 2.73]}, {"pair": "Ti–Sr", "per_nm2": 25.4, "shortest_and_mean_A": [3.39, 3.39]}, {"pair": "Ba–Sr", "per_nm2": 6.4, "shortest_and_mean_A": [3.9, 3.9]}], "Bader_charge_of_the_electrode's_nearer_half_e_per_nm2": 1.3, "outermost_non-metals'_mean_Bader_charges_e": {"O": -1.31}, "search": "Of 2 structures relaxed on PET-MAD, no other was distinct and low enough to try in DFT."}, "top": {"outermost_cations_to_the_electrode's_first_plane_A": 1.9, "that_plane's_buckling_A": 0.01, "outermost_non-metals'_heights_beyond_those_cations_A": {"O": [0.02, 0.02]}, "contacts_from_the_film_to_the_electrode": [{"pair": "Ti–O", "per_nm2": 6.4, "shortest_and_mean_A": [1.9, 1.9]}, {"pair": "O–Sr", "per_nm2": 25.4, "shortest_and_mean_A": [2.74, 2.74]}, {"pair": "Ti–Sr", "per_nm2": 25.4, "shortest_and_mean_A": [3.39, 3.39]}, {"pair": "Ba–Sr", "per_nm2": 6.4, "shortest_and_mean_A": [3.91, 3.91]}], "Bader_charge_of_the_electrode's_nearer_half_e_per_nm2": 1.23, "outermost_non-metals'_mean_Bader_charges_e": {"O": -1.31}, "search": "Of 2 structures relaxed on PET-MAD, no other was distinct and low enough to try in DFT."}}, "r²SCAN+rVV10_structure": {"formula": "Ti5O24Ba4Sr4Ru3", "cell_A": [[3.965, 0.0, 0.0], [0.0, 3.965, 0.0], [0.0, 0.0, 31.516]], "atoms_x_y_z_A": "O 1.98 1.98 -5.83; Sr 0.00 0.00 -5.82; O 0.00 1.98 -3.87; O 1.98 0.00 -3.87; Ru 1.98 1.98 -3.86; Sr 0.00 0.00 -1.91; O 1.98 1.98 -1.91; O 1.98 0.00 -0.03; O 0.00 1.98 -0.03; Ti 1.98 1.98 0.00; O 1.98 1.98 1.99; Ba 0.00 0.00 2.00; O 1.98 0.00 3.99; O 0.00 1.98 3.99; Ti 1.98 1.98 4.00; O 1.98 1.98 5.98; Ba 0.00 0.00 5.99; Ti 1.98 1.98 7.99; O 1.98 0.00 7.99; O 0.00 1.98 7.99; O 1.98 1.98 9.98; Ba 0.00 0.00 9.99; O 1.98 0.00 11.98; O 0.00 1.98 11.98; Ti 1.98 1.98 11.99; O 1.98 1.98 13.97; Ba 0.00 0.00 13.98; Ti 1.98 1.98 15.99; O 1.98 0.00 16.00; O 0.00 1.98 16.00; O 1.98 1.98 17.88; Sr 3.97 0.00 17.89; Ru 1.98 1.98 19.84; O 0.00 1.98 19.84; O 1.98 0.00 19.84; Sr 0.00 0.00 21.80; O 1.98 1.98 21.81; Ru 1.98 1.98 23.75; O 0.00 1.98 23.75; O 1.98 0.00 23.75"}}, "notes_on_the_results": {"doubts": ["The film is too thin for its middle to be clear of its faces' distortions. ", "In this stack, the film didn't keep its starting state throughout. Its middle lost most of its polarisation across the film."]}, "run_times": ["r²SCAN+rVV10 relaxation of the film's bulk crystal in VASP (5 atoms): 494 s on 32 vCPUs (AMD EPYC).", "r²SCAN+rVV10, PBEsol, LDA, RPBE, TASK band edges of the film's bulk crystal in VASP (5 atoms): 51 s on 32 vCPUs (AMD EPYC).", "HSE06 band edges of the film's bulk crystal in VASP (5 atoms): 881 s on 32 vCPUs (AMD EPYC).", "r²SCAN+rVV10 Berry phases and PBEsol optical permittivity of the film's bulk crystal in VASP (5 atoms): 1,003 s on 32 vCPUs (AMD EPYC).", "r²SCAN+rVV10 relaxation of an electrode's bulk crystal in VASP (5 atoms): 482 s on 16 vCPUs (AMD EPYC).", "search for an interface's structure with the learned potential PET-MAD, 2 runs (35 atoms): 36 to 37 s each on 8 vCPUs (AMD EPYC).", "first relaxation of a capacitor with the learned potential PET-MAD (40 atoms): 19 s on 8 vCPUs (Intel Xeon).", "r²SCAN+rVV10 relaxation of a capacitor in VASP, with steps from PET-MAD (40 atoms): 787 s on 32 vCPUs (Intel Xeon).", "r²SCAN+rVV10 single point of a capacitor in VASP, with Bader charges by critic2 (40 atoms): 131 s on 32 vCPUs (AMD EPYC).", "PBEsol, LDA, RPBE single points of a capacitor in VASP (40 atoms): 148 s on 32 vCPUs (Intel Xeon).", "PBEsol single point of a capacitor in VASP (40 atoms): 145 s on 32 vCPUs (AMD EPYC).", "r²SCAN+rVV10 single point of a capacitor with spin in VASP (40 atoms): 328 s on 32 vCPUs (AMD EPYC).", "TASK single point of a capacitor in VASP (40 atoms): 180 s on 32 vCPUs (AMD EPYC).", "r²SCAN+rVV10 band edges and Berry phase of a crystal that repeats the film's middle in VASP (5 atoms): 100 s on 32 vCPUs (AMD EPYC)."]}